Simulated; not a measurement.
{"subject": "AlN with O on 1.39% of the N sites (6.7×10²⁰ cm⁻³)", "series": ["Dopants on 1.39% of the N sites of AlN (6.7×10²⁰ cm⁻³)", "O on N in AlN"], "host": {"name": "AlN", "space_group": "P6_3mc", "conventional_vectors_ang": {"a": [3.107, 0.0, 0.0], "b": [-1.554, 2.691, 0.0], "c": [0.0, 0.0, 4.979]}, "about": "Its lattice was relaxed beforehand in our DFT code, with r²SCAN.", "conduction_edge_at": "Γ", "valence_edge_at": "Γ"}, "cell": {"about": "One neutral dopant in a periodic cell with the undoped lattice, so the dopants form an ordered array, all of them substitutional, with no pairs, clusters or compensating defects. It doesn't show whether so much can be dissolved, or how much of it would be active in a real sample. In particular, one neutral dopant can't form a negative DX centre by taking another's electron.", "formula": "Al72N71O", "nearest_dopants_apart_ang": 10.8, "vectors_ang": [[9.321, -5.382, 0.0], [0.0, -10.763, 0.0], [0.0, 0.0, -14.937]]}, "structure": {"method": "r²SCAN in VASP 6.6.1 (our patched build), on a k-mesh of 3×3×3, through Γ, with our own optimiser. PBEsol first relaxed 6 starts with no symmetry in a cell of 72 atoms: the dopant on its site, with its neighbours moved out or in, with a bond broken in either of two ways, and shaken. r²SCAN then relaxed the lowest few there, each with the symmetry that it nearly had, and the best once more with no symmetry and a bond stretched. The lowest, and up to three others that might be lower at this concentration, were then relaxed in this cell. A form with less symmetry is taken only if it's lower by about 0.03 eV. In r²SCAN, a dopant whose valence differs from the replaced atom's began with a moment, and unless one is given lost it, or was lower without it. A hybrid's own relaxation, which wasn't run, might trap a carrier that this leaves free.", "site": "N site, beside 4 Al", "point_group": "3m", "keeps_the_site's_symmetry": true, "dopant's_move_ang": 0.03, "bonds_ang": ["Al 1.948", "Al 1.948", "Al 1.948", "Al 1.949"], "the_replaced_atom's_bonds_ang": ["Al 1.888", "Al 1.888", "Al 1.888", "Al 1.900"], "atoms_near_the_dopant_ang": ["O 0.000 0.000 0.000", "Al 1.594 -0.920 0.638", "Al -1.594 -0.920 0.638", "Al 0.000 1.841 0.638", "Al 0.000 0.000 -1.949", "N 1.554 -0.898 -2.454", "N -1.554 -0.897 -2.454", "N 0.000 1.795 -2.454", "N 1.549 -0.895 2.516", "N -1.549 -0.895 2.516", "N 0.000 1.789 2.516", "N 1.550 -2.687 0.029", "N 1.552 2.686 0.029", "N 3.102 0.001 0.029", "N -3.102 0.001 0.029", "N -1.550 -2.687 0.029", "N -1.552 2.686 0.029", "Al 0.000 0.000 3.121", "Al 1.553 -2.697 -1.874", "Al 1.559 2.693 -1.874", "Al 3.112 0.004 -1.874", "Al -3.112 0.004 -1.874", "Al -1.553 -2.697 -1.874", "Al -1.559 2.693 -1.874", "Al 3.108 1.795 0.630", "Al -3.108 1.795 0.630", "Al 0.000 -3.589 0.630"]}, "lattice_strain": {"no_result": "It's left out, as this cell's k-mesh is too coarse. "}, "bands": {"method": "Each method is a self-consistent run in VASP 6.6.1 (our patched build) on the structure above, with a Gaussian smearing of 0.08 eV and no spin–orbit coupling. Our own script unfolds its orbitals by projecting them on the host's Bloch states. A doped cell's band edge is where most of the weight of the host's edge state has gone, so the dopant's own states may lie in the gap beyond it. Where the dopant splits degenerate states, an edge or valley is the mean of those that fold onto one k-point of the cell. Changes are from the same cell with no dopant, and an edge's own shift is against the mean potential at the cores of the host's atoms beyond the dopant's neighbours. A share on an atom is that of the weight within all the atoms' spheres. Carriers count as free where over half of their orbital (or 35%, if that gives a whole number of them) lies on the host's few states nearest the edge, or nearly all on its nearest dozen, and the edge itself holds some. Two filled orbitals that share one such state evenly count as one. The plane waves reach 430 eV, with the PAW files Al_GW, N_GW and O_GW. The undoped host's Fermi surface for that many carriers comes from fine k-meshes of its primitive cell, in the same method, at 0 K, and gives the rigid bands' values. The unfolded band's shift and slope at 4 pairs of k-points then give the values with the dopant, and those with the same carriers in a uniform background in its place. Those points lie away from the array's Bragg planes, on HSE06's surface for the nearest of 0.5, 1, 2 or 3 carriers in the cell. An ordered array also slows an orbital just by mixing in the host's states that it folds nearby, as a random alloy wouldn't. So the slope is divided by that which the same mixture of up to 14 of the nearest would have in the rigid bands. The Fermi level and the edges keep the array's repulsion between those states, except among nearly level ones, whose mean is taken. The optical mass is ne²/ε₀ωp², with ωp unscreened, so a measured plasma edge lies lower by about √ε∞. It has no enhancement by phonons. None of these functionals has the carriers' dynamical screening, which narrows a real doped crystal's gap, and only the hybrid has part of their exchange. The absorption edge is the lowest vertical transition that the carriers don't block, whether or not it's allowed, with no excitons or band tails. The band that holds no carriers is taken to shift as its edge does. The array folds host states near the conduction edge onto each other, and the dopant's self-consistent potential mixes them. The scattering potential is the root-mean-square matrix element between those that first become nearly level, about 0.50 eV from the edge and 0.42 Å⁻¹ apart, times the cell's volume. Where a second band is nearly level at the same wavevector, the mean includes the element with it too, which may be zero by symmetry. In the Born approximation the rate of scattering between them goes as its square. It isn't a mobility, and says nothing of scattering between other states. It's left out where the dopant mixes them strongly with further levels.", "known_error": "The masses missed our check against measured plasma energies: for 10 pairs of host and dopant, HSE06's median error was 32%, and the meta-GGAs' 19 to 34%. In HSE06, Mo in In₂O₃ got no mass, and counts as a miss. P in Ge was within 1%, Sn in In₂O₃ about 10% too light, C in GaAs 45% too heavy, and Nb in SrTiO₃ 65% too light. Two labs' masses for Al in ZnO themselves differ by a factor of 1.8. The rise of the absorption edge, or of the Fermi level over the valence edge, missed our check: for 10 donors in oxides and GaN, HSE06's was always above the measured one, by a median of 0.24 eV, or 82%, and the meta-GGAs' by 0.23 to 0.29 eV. It had the right order in 39 of the 41 pairs of one lab's samples that differ by over 0.05 eV. The gap's narrowing by carriers missed our check: for Si in β-Ga₂O₃ and Zn in GaAs, HSE06 gave only about 12% of that inferred from measurements, and the meta-GGAs about 5%. Which of a dopant's carriers are bound, and its own levels, weren't checked against measurements, and one dopant in a cell can't be a mixture of charge states. Mo on 6.25% of In₂O₃'s In sites has no free electrons here in HSE06, though measured Mo-doped films have 2 to 5×10²⁰ cm⁻³. In our tests on F in ZnO and Al in Si, a cutoff of 620 eV with finer grids moved the meta-GGAs' change of gap, Fermi level and mass by at most 1%. For Al in 54 atoms of Si, a finer k-mesh moved HSE06's by 3%, 1% and under 1%. The array's shape matters. For 147 dopants in two shapes of cell, scaled to one concentration, r²SCAN's change of gap differed by a median of 0.012 eV (28% of it), and for one in ten by over 0.04 eV, or more than its own size. Between two shapes of cell, for 120 donors and acceptors in r²SCAN, the dopant's effect on the Fermi level differed by a median of 0.006 eV (2% of its depth), and for one in ten by over 0.04 eV (9%). Its effect on the mass differed by under 4% of the mass for nine in ten. ", "HSE06, a screened hybrid": {"k_mesh": "2×2×2, shifted off Γ", "spin": "It was run without spin.", "outcome": "The dopant mixes so strongly with the host's conduction band that its electrons are neither clearly free nor clearly bound, so they are given no number, Fermi level or mass.", "undoped_gap_eV": 5.582, "gap_change_eV": -0.215, "conduction_edge": {"shift_eV": -0.244, "weight_kept_percent": 87, "on_the_dopant_percent": 4.2, "split_between": [{"shift_eV": -0.244, "weight_percent": 87}, {"shift_eV": 0.451, "weight_percent": 10}]}, "valence_edge": {"shift_eV": -0.029, "weight_kept_percent": 98, "on_the_dopant_percent": 0.2}, "scattering_potential_for_electrons_eV_ang3": 290.0}, "r²SCAN, a meta-GGA": {"k_mesh": "3×3×3, through Γ", "spin": "It was run without spin.", "outcome": "Each dopant gives 1 free electron to the host's conduction band, or 6.7×10²⁰ cm⁻³.", "undoped_gap_eV": 4.882, "gap_change_eV": -0.142, "conduction_edge": {"shift_eV": -0.171, "weight_kept_percent": 90, "on_the_dopant_percent": 3.7, "split_between": [{"shift_eV": -0.171, "weight_percent": 90}, {"shift_eV": 0.511, "weight_percent": 7}]}, "valence_edge": {"shift_eV": -0.028, "weight_kept_percent": 98, "on_the_dopant_percent": 0.2}, "free_electrons": {"with_the_dopant": {"fermi_level_above_the_conduction_edge_eV": 0.726, "fermi_level_above_the_valence_edge_eV": 5.465, "absorption_edge's_rise_eV": 0.661, "optical_mass_in_electron_masses": 0.57, "unscreened_plasma_energy_eV": 1.27}, "undoped_in_a_uniform_background": {"gap_change_eV": -0.011, "fermi_level_above_the_conduction_edge_eV": 0.736, "absorption_edge's_rise_eV": 0.803, "optical_mass_in_electron_masses": 0.451, "unscreened_plasma_energy_eV": 1.43}, "undoped_with_rigid_bands": {"fermi_level_above_the_conduction_edge_eV": 0.737, "absorption_edge's_rise_eV": 0.815, "optical_mass_in_electron_masses": 0.451, "optical_mass_by_axis": {"across c": 0.458, "along c": 0.439}, "unscreened_plasma_energy_eV": 1.43, "states_at_the_fermi_level_per_eV_cm3": 2.3e+21}, "rigid_bands'_change_with_spin_orbit_coupling": {"fermi_level's_depth_eV": 0.0, "optical_mass_percent": 0}}, "band_at_the_fermi_surface": {"slope_over_the_undoped_band's": 0.79, "at_each_pair_of_k_points": [1.0, 0.78, 0.78, 0.78], "with_only_the_seven_nearest_put_down_to_the_array": 0.77, "with_the_array's_own_slowing": 0.67, "weight_kept_percent": 73, "on_the_dopant_percent": 4.8, "mostly_in_its_shell": "s", "on_the_replaced_atom_when_undoped_percent": 0.7}, "scattering_potential_for_electrons_eV_ang3": 250.0, "notes": ["The dopant's effect on the Fermi level's depth is uncertain. Against the uniform background it's -0.01 eV by the sampled k-points, but -0.10 eV by the two cells' own k-meshes, of a depth of 0.73 eV."]}, "TASK, a meta-GGA made for band gaps": {"k_mesh": "3×3×3, through Γ", "spin": "It was run without spin.", "outcome": "Each dopant gives 1 free electron to the host's conduction band, or 6.7×10²⁰ cm⁻³.", "undoped_gap_eV": 5.874, "gap_change_eV": -0.167, "conduction_edge": {"shift_eV": -0.196, "weight_kept_percent": 88, "on_the_dopant_percent": 4.1, "split_between": [{"shift_eV": -0.196, "weight_percent": 88}, {"shift_eV": 0.474, "weight_percent": 9}]}, "valence_edge": {"shift_eV": -0.029, "weight_kept_percent": 98, "on_the_dopant_percent": 0.2}, "free_electrons": {"with_the_dopant": {"fermi_level_above_the_conduction_edge_eV": 0.708, "fermi_level_above_the_valence_edge_eV": 6.415, "absorption_edge's_rise_eV": 0.621, "optical_mass_in_electron_masses": 0.58, "unscreened_plasma_energy_eV": 1.26}, "undoped_in_a_uniform_background": {"gap_change_eV": -0.03, "fermi_level_above_the_conduction_edge_eV": 0.718, "absorption_edge's_rise_eV": 0.768, "optical_mass_in_electron_masses": 0.451, "unscreened_plasma_energy_eV": 1.43}, "undoped_with_rigid_bands": {"fermi_level_above_the_conduction_edge_eV": 0.718, "absorption_edge's_rise_eV": 0.798, "optical_mass_in_electron_masses": 0.452, "optical_mass_by_axis": {"across c": 0.461, "along c": 0.437}, "unscreened_plasma_energy_eV": 1.43, "states_at_the_fermi_level_per_eV_cm3": 2.6e+21}}, "band_at_the_fermi_surface": {"slope_over_the_undoped_band's": 0.78, "at_each_pair_of_k_points": [0.91, 0.77, 0.78, 0.77], "with_only_the_seven_nearest_put_down_to_the_array": 0.76, "with_the_array's_own_slowing": 0.65, "weight_kept_percent": 72, "on_the_dopant_percent": 5.1, "mostly_in_its_shell": "s", "on_the_replaced_atom_when_undoped_percent": 0.8}, "scattering_potential_for_electrons_eV_ang3": 260.0, "notes": ["The dopant's effect on the Fermi level's depth is uncertain. Against the uniform background it's -0.01 eV by the sampled k-points, but -0.11 eV by the two cells' own k-meshes, of a depth of 0.71 eV."]}, "LAK, a meta-GGA made for gaps and bonding": {"k_mesh": "3×3×3, through Γ", "spin": "It was run without spin.", "outcome": "Each dopant gives 1 free electron to the host's conduction band, or 6.7×10²⁰ cm⁻³.", "undoped_gap_eV": 5.366, "gap_change_eV": -0.169, "conduction_edge": {"shift_eV": -0.196, "weight_kept_percent": 87, "on_the_dopant_percent": 4.0, "split_between": [{"shift_eV": -0.196, "weight_percent": 87}, {"shift_eV": 0.482, "weight_percent": 9}]}, "valence_edge": {"shift_eV": -0.027, "weight_kept_percent": 98, "on_the_dopant_percent": 0.2}, "free_electrons": {"undoped_in_a_uniform_background": {"gap_change_eV": -0.022, "fermi_level_above_the_conduction_edge_eV": 0.723, "absorption_edge's_rise_eV": 0.778, "optical_mass_in_electron_masses": 0.454, "unscreened_plasma_energy_eV": 1.42}, "undoped_with_rigid_bands": {"fermi_level_above_the_conduction_edge_eV": 0.723, "absorption_edge's_rise_eV": 0.8, "optical_mass_in_electron_masses": 0.455, "optical_mass_by_axis": {"across c": 0.462, "along c": 0.442}, "unscreened_plasma_energy_eV": 1.42}}, "scattering_potential_for_electrons_eV_ang3": 270.0, "notes": ["We couldn't follow the unfolded band at the sampled k-points, where the dopant mixes strongly with it or another band crosses it, so it's given no Fermi level or mass."]}}, "run_times": ["PBEsol relaxation of a doped cell in VASP, 6 runs (72 atoms): 221 to 486 s each on 8 vCPUs (AMD EPYC).", "r²SCAN relaxation of a doped cell in VASP, 3 runs (72 to 144 atoms): 625 to 1,169 s each on 32 vCPUs (AMD EPYC, Intel Xeon).", "r²SCAN bands of the doped cell in VASP (144 atoms): 980 s on 32 vCPUs (Intel Xeon).", "r²SCAN bands of the undoped cell in VASP (144 atoms): 702 s on 32 vCPUs (AMD EPYC).", "r²SCAN bands of the undoped cell with carriers in a uniform background in VASP (144 atoms): 1,131 s on 32 vCPUs (AMD EPYC).", "TASK bands of the doped cell in VASP (144 atoms): 976 s on 32 vCPUs (AMD EPYC).", "TASK bands of the undoped cell in VASP (144 atoms): 846 s on 32 vCPUs (Intel Xeon).", "TASK bands of the undoped cell with carriers in a uniform background in VASP (144 atoms): 1,435 s on 32 vCPUs (AMD EPYC).", "LAK bands of the doped cell in VASP (144 atoms): 1,249 s on 32 vCPUs (Intel Xeon).", "LAK bands of the undoped cell in VASP (144 atoms): 927 s on 32 vCPUs (AMD EPYC).", "LAK bands of the undoped cell with carriers in a uniform background in VASP (144 atoms): 1,047 s on 32 vCPUs (Intel Xeon).", "HSE06 bands of the doped cell in VASP (144 atoms): 5,594 s on 32 vCPUs (Intel Xeon).", "HSE06 bands of the undoped cell in VASP (144 atoms): 5,391 s on 32 vCPUs (AMD EPYC).", "r²SCAN stress of the doped cell in VASP (144 atoms): 970 s on 32 vCPUs (Intel Xeon).", "r²SCAN stress of the undoped cell in VASP (144 atoms): 2,342 s on 32 vCPUs (AMD EPYC)."]}